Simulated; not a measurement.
{"subject": "a clean grain boundary", "material": "Mo (bcc)", "boundary": "Σ3 (774)/(558)[1-10] asymmetric tilt boundary", "method": "Plane-wave PAW DFT in our DFT code, at 0 K, without vibrations or spin–orbit coupling. The cell is a periodic bicrystal of 88 atoms, with two equivalent boundaries about 13 Å apart. r²SCAN relaxed its atoms (to 0.01 eV/Å, from a shaken start in place of the program's test for saddles) and its third vector, with the other two held at r²SCAN's bulk lattice. The boundary's energy is the bicrystal's excess over the perfect crystal, on the same k-points in the plane. The work of separation is the energy to part one boundary into two faces in the same repeat, so it has no plastic work and no larger reconstruction. The faces are as the cut leaves them, and may keep part of the boundary. r²SCAN relaxed the faces on a coarser mesh, and their energy is on the bicrystal's. The values in PBEsol and RPBE are single points on r²SCAN's structures, scaled evenly to each method's own bulk volume. The bicrystal's mesh has 64 k-points, a Gaussian smearing of 0.15 eV is extrapolated to none, and the smooth cutoff's middle is 450 eV in r²SCAN, 450 eV in PBEsol and 450 eV in RPBE. The search for lower electronic states was on for these energies.", "search": "Potentials only proposed the structures. 1,085 trials, many with annealing, varied the grains' slide and the boundary's number of atoms, in repeats of up to 2 coincidence cells. Most ran on the learned potential NEP89, and the learned potential PET-MAD ranked the best. The first two searches, which were independent, ended on the same energy. r²SCAN relaxed 4 candidates, and this is the lowest that ended soundly, or the simplest within 0.003 J/m² plus 0.7% of it. The cut is the weakest that the potential found among 71 flat and wavy ones, with the two weakest compared in r²SCAN.", "lab_check": "This sort missed its lab check, of clean boundaries in metals. The median of three of our higher-energy boundaries stood for a polycrystal. The energies were measured hot, and ours are at 0 K. Works of separation are unchecked.", "our_tests": "These are of samples from all our crystals. Of 62 boundaries searched again, about three times as long and from other seeds, 4 fell by 3 to 5% in energy and no other by over 1%. In 30, grains 1.7 times as thick changed the energy by 1.3% on average (at most 6.5%), and the excess volume by 0.03 Å (10% of its mean). Relaxing 13 again, with no symmetry and the program's own tolerances and test for saddles, left 12 within 0.5%, while one grain of the other transformed. On six, VASP's r²SCAN was within 3% of our DFT code's in the work of separation, and in the energy within 4%, or 0.003 J/m² for a twin of 0.02.", "geometry": {"disorientation_deg": 60.0, "lower_grain's_directions": {"x": "[1-10]", "y": "[22-7]"}, "r²SCAN_lattice_constants_A": [3.151, 3.151, 3.151], "in_series": ["the misorientation of the (111) twin, on other planes through [1-10], at 13.3° (the plane's inclination to (111))"]}, "boundary_energy_J_m2": {"r²SCAN": 2.007, "PBEsol": 1.936, "RPBE": 1.773}, "work_of_separation_J_m2": {"r²SCAN": 4.5, "PBEsol": 4.82, "RPBE": 3.9}, "agreement": "The methods agree on the sign of the boundary's energy, and span 12% of r²SCAN's value. The methods agree on the sign of the work of separation, and span 20% of r²SCAN's value.", "r²SCAN_form": {"about": "A bond joins atoms within 3.8 Å. An atom is disturbed if its nearest shells, of twelve or more atoms, lie, as a root mean square, over a tenth of the shortest bond from their places in either grain. A hole's radius is the distance from its middle to the nearest nucleus. Counts are for one boundary.", "excess_volume_A3_per_A2": 0.27, "repeat_in_coincidence_cells": 1, "repeat's_area_A2": 53.0, "the_boundary's_plane_is": "no mirror or glide plane", "disturbed_atoms_per_nm2": 32.1, "net_bonds_missing_per_nm2": 22.6, "bonds_cut_in_separation_per_nm2": 54.7, "shortest_distances_A": {"bicrystal": {"Mo–Mo": 2.45}, "bulk": {"Mo–Mo": 2.73}}, "roomiest_hole's_radius_A": {"bicrystal": 2.13, "bulk": 1.76}}, "r²SCAN_sites": {"about": "The 12 most disturbed of the boundary's unlike sites, and then the bulk's.", "columns": ["element", "height_over_the_boundary_A", "in_each_repeat", "bonds", "shortest_bond_A", "mean_bond_A", "voronoi_volume_A3", "bader_charge_e"], "rows": [["Mo", 0.22, 1, 11, 2.46, 2.78, 15.3, -0.22], ["Mo", -0.47, 1, 11, 2.45, 2.79, 15.5, -0.2], ["Mo", 1.02, 1, 11, 2.45, 2.79, 15.6, -0.19], ["Mo", -1.33, 1, 11, 2.45, 2.79, 15.6, -0.2], ["Mo", 1.91, 1, 11, 2.45, 2.79, 15.5, -0.19], ["Mo", -0.45, 1, 14, 2.8, 3.01, 18.4, 0.14], ["Mo", 0.42, 1, 14, 2.79, 3.01, 18.4, 0.14], ["Mo", -2.18, 1, 12, 2.46, 2.84, 15.5, -0.13], ["Mo", 1.38, 1, 14, 2.73, 2.98, 17.5, 0.1], ["Mo", -1.4, 1, 14, 2.73, 2.94, 16.7, 0.09], ["Mo", -0.85, 1, 13, 2.65, 2.94, 17.1, 0.06], ["Mo", 1.17, 1, 13, 2.62, 2.93, 16.8, 0.05], ["Mo", "bulk", null, 14, 2.73, 2.91, 15.6, 0.0]]}, "r²SCAN_other_forms": [{"repeat_in_coincidence_cells": 1, "boundary_energy_J_m2": 2.072, "excess_volume_A3_per_A2": 0.27}, {"repeat_in_coincidence_cells": 2, "boundary_energy_J_m2": 2.134, "excess_volume_A3_per_A2": 0.25}], "r²SCAN_structure": {"about": "The relaxed bicrystal, in Cartesian Å. One boundary lies at z = 13.25, and the other at about -1.", "cell": [[4.456, 0.0, 0.0], [2.228, 11.894, 0.0], [0.0, -1.201, 26.509]], "atoms": ["Mo 3.34 6.01 0.13", "Mo 3.34 11.29 0.20", "Mo 1.11 4.60 0.56", "Mo 5.57 9.79 0.97", "Mo 3.34 3.14 1.16", "Mo 3.34 8.35 1.44", "Mo 1.11 1.67 1.76", "Mo 5.57 6.89 2.03", "Mo 3.34 0.22 2.33", "Mo 3.34 5.42 2.65", "Mo 3.34 10.64 2.92", "Mo 1.11 3.97 3.22", "Mo 5.57 9.18 3.53", "Mo 3.34 2.50 3.80", "Mo 3.34 7.73 4.10", "Mo 1.11 1.04 4.41", "Mo 5.57 6.26 4.69", "Mo 5.57 11.48 5.00", "Mo 3.34 4.80 5.29", "Mo 3.34 10.01 5.58", "Mo 1.11 3.34 5.88", "Mo 5.57 8.55 6.17", "Mo 3.34 1.88 6.47", "Mo 3.34 7.09 6.76", "Mo 1.11 0.42 7.05", "Mo 5.57 5.63 7.37", "Mo 5.57 10.85 7.65", "Mo 3.34 4.17 7.95", "Mo 3.34 9.39 8.25", "Mo 1.11 2.71 8.52", "Mo 5.57 7.93 8.83", "Mo 3.34 1.25 9.13", "Mo 3.34 6.47 9.40", "Mo 1.11 -0.22 9.72", "Mo 1.11 5.00 10.02", "Mo 5.57 10.22 10.29", "Mo 3.34 3.55 10.61", "Mo 3.34 8.76 10.89", "Mo 1.11 2.10 11.08", "Mo 5.57 7.29 11.49", "Mo 3.34 0.60 11.85", "Mo 3.34 5.88 11.92", "Mo 3.34 11.02 12.41", "Mo 5.57 9.58 12.79", "Mo 1.11 4.31 12.80", "Mo 1.11 1.56 13.47", "Mo 3.34 8.05 13.68", "Mo 3.34 5.21 14.28", "Mo 3.34 2.56 14.42", "Mo 3.34 -0.16 14.64", "Mo 5.57 8.98 15.16", "Mo 5.57 6.31 15.28", "Mo 1.11 3.60 15.61", "Mo 1.11 0.82 15.89", "Mo 3.34 10.05 16.19", "Mo 3.34 7.33 16.47", "Mo 3.34 4.63 16.79", "Mo 3.34 1.90 17.06", "Mo 5.57 11.10 17.36", "Mo 5.57 8.37 17.68", "Mo 5.57 5.67 17.96", "Mo 1.11 2.93 18.23", "Mo 1.11 0.24 18.54", "Mo 3.34 9.42 18.83", "Mo 3.34 6.70 19.13", "Mo 3.34 3.99 19.43", "Mo 3.34 1.27 19.73", "Mo 5.57 10.46 20.02", "Mo 5.57 7.76 20.33", "Mo 5.57 5.02 20.60", "Mo 1.11 2.32 20.88", "Mo 1.11 -0.40 21.20", "Mo 3.34 8.79 21.50", "Mo 3.34 6.07 21.77", "Mo 3.34 3.37 22.09", "Mo 3.34 0.65 22.37", "Mo 5.57 9.87 22.67", "Mo 5.57 7.09 22.95", "Mo 1.11 4.39 23.28", "Mo 1.11 1.71 23.40", "Mo 1.11 -1.04 23.92", "Mo 3.34 8.13 24.14", "Mo 3.34 5.48 24.28", "Mo 3.34 2.64 24.88", "Mo 5.57 9.13 25.09", "Mo 5.57 6.38 25.76", "Mo 1.11 1.11 25.77", "Mo 3.34 -0.33 26.15"]}, "run_times": ["search for the boundary's low forms, on the learned potential NEP89 (in LAMMPS) and the learned potential PET-MAD, 2 runs: 380 to 409 s each on 16 vCPUs (AMD EPYC).", "r²SCAN relaxation of the bulk, in our DFT code (1 atoms): 12 s on 16 vCPUs (AMD EPYC).", "r²SCAN relaxation of one form of the boundary, with single points of it and of the perfect crystal, in our DFT code, 3 runs (88 to 89 atoms): 376 to 458 s each on 16 vCPUs (AMD EPYC).", "r²SCAN relaxation of one form of the boundary, with single points of it and of the perfect crystal, in our DFT code (176 atoms): 875 s on 32 vCPUs (AMD EPYC).", "r²SCAN single points of the bicrystal and the perfect crystal, in our DFT code, 2 runs (88 to 89 atoms): 1,252 to 1,678 s each on 16 vCPUs (AMD EPYC).", "search for the weakest cut, on the learned potential PET-MAD (88 atoms): 88 s on 16 vCPUs (Intel Xeon).", "r²SCAN relaxation and single point of the cleaved cell, in our DFT code, 2 runs (88 atoms): 1,337 to 1,841 s each on 32 vCPUs (AMD EPYC).", "PBEsol relaxation of the bulk, in our DFT code (1 atoms): 13 s on 16 vCPUs (AMD EPYC).", "PBEsol single points of the bicrystal and the perfect crystal, in our DFT code (88 atoms): 552 s on 16 vCPUs (AMD EPYC).", "PBEsol single point of the cleaved cell, in our DFT code (88 atoms): 424 s on 32 vCPUs (AMD EPYC).", "RPBE relaxation of the bulk, in our DFT code (1 atoms): 13 s on 16 vCPUs (AMD EPYC).", "RPBE single points of the bicrystal and the perfect crystal, in our DFT code (88 atoms): 688 s on 16 vCPUs (AMD EPYC).", "RPBE single point of the cleaved cell, in our DFT code (88 atoms): 615 s on 32 vCPUs (AMD EPYC).", "r²SCAN single points of the bicrystal and the perfect crystal, in our DFT code (176 atoms): 3,454 s on 32 vCPUs (AMD EPYC)."]}